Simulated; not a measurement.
{"formula": "TlCl", "space_group": "Pm-3m", "property": "the elastic constants, and the bulk, shear and Young's moduli", "method": {"name": "small strains, starting from the crystal as relaxed in rev-vdW-DF2", "program": "VASP 6.6.1", "run_in": "rev-vdW-DF2", "as_run": ["VASP strained the relaxed crystal, in rev-vdW-DF2."], "in_general": "The cell is strained slightly along each independent direction, its atoms are relaxed, and the elastic constants are read from the stresses, in the ground state's own method and magnetic order. The moduli are Hill's means for a dense polycrystal at 0 K. They say how a perfect crystal gives at first, and nothing of when it yields or breaks. Our DFT code, VASP or ABINIT gives the forces and stresses, and our own scripts fit the constants to them. Outside our DFT code they also relax the atoms, and they correct VASP's stress for its cutoff."}, "notes": ["VASP strained the relaxed crystal, in rev-vdW-DF2."], "values": {"bulk_modulus_in_GPa": 27, "shear_modulus_in_GPa": 11, "Young's_modulus_in_GPa": 30}, "structure": {"cell": {"a": 3.825}, "sites": [["Tl", "1a", 0, 0, 0], ["Cl", "1b", 0.5, 0.5, 0.5]], "relaxed_in": "rev-vdW-DF2", "starting_structure": "a measured one from the Crystallography Open Database"}, "notes_on_the_results": {"notes": ["Elastic constants in GPa (atoms relaxed under strains of about 1%): C₁₁ = 45.8, C₁₂ = 18.3, C₄₄ = 10.2.", "A polycrystal, by Hill's mean: bulk modulus 27.4 GPa, shear modulus 11.5 GPa, Young's modulus 30.2 GPa, Poisson's ratio 0.32."]}, "run_times": {"this_calculation": ["The learned potential PET-OMat, finite-difference Hessian to precondition DFT's relaxation, 2 runs (2 atoms): 1 s each on 4 vCPUs (AMD EPYC).", "VASP, rev-vdW-DF2 relaxation in a fixed cell for the elastic constants, 2 runs (2 atoms, 500 k-points, 1 step): 17 to 19 s each on 16 vCPUs (AMD EPYC).", "Together these used 9.7 vCPU-minutes."]}}